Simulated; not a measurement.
{"formula": "SrPt2In", "space_group": "R-3m", "property": "optical response and colour of a metal", "method": {"name": "r²SCAN", "program": "dft", "known_error": "In our tests on 21 metals, its reflectance near 633 nm missed the measured one by 4 percentage points in the median, but by 19 to 28 in copper, TiN and AuAl₂, and in an earlier test by 38 in VN."}, "notes": ["The spectrum is that of independent particles, without local fields or spin–orbit coupling. The free electrons' damping isn't calculated, but taken as 0.1 eV. The transitions between bands are smeared by 0.1 eV, and their lifetimes, which would smooth peaks and dips, are left out.", "A reflectance is a flat surface's at normal incidence, and the colour is that of its mirror reflection in daylight. They and ε are means over polarisations. The film is free-standing and has that mean ε, and the sunlight is AM1.5G. The sphere is far smaller than the wavelength, and a value for a range is a mean over photon energy.", "The lowest plasmon is taken as the first energy at which ε₁ rises through zero with an ε₂ under 2, or under 5 if that zero is sharp. The strongest peak of energy loss can lie far higher. Over 8 eV ε₁ often grazes zero, so the plasmon can be many eV wide, and another zero could have counted. Its energy hasn't been tested against measurement."], "structure": {"cell": {"a": 4.622, "c": 15.609}, "sites": [["Sr", "3a", 0, 0, 0], ["Pt", "6c", 0, 0, 0.1977], ["In", "3b", 0, 0, 0.5]], "relaxed_in": "r²SCAN", "starting_structure": "a calculated one from the Alexandria database"}, "values": {"unscreened_plasma_energy_of_free_electrons_eV": 5.3, "least_unscreened_plasma_energy_over_polarisations_eV": 2.44, "polarisation_of_plasmon_and_onset": "across c", "lowest_plasmon_eV": 10.31, "interband_onset_eV": null, "reflectance_percent": {"450 nm": 44, "550 nm": 57, "633 nm": 60, "650 nm": 60}, "permittivity_at_633_nm": {"ε1": -8.4, "ε2": 9.1}, "interband_ε2": {"0.5 eV": 52, "0.75 eV": 36, "1 eV": 22, "1.25 eV": 11, "1.5 eV": 14, "2 eV": 8.2, "3 eV": 6.5, "5 eV": 4.0}, "plasmonic_quality_−ε1/ε2_at_633_nm": 0.92, "colour_CIELAB": {"L*": 80, "a*": -1, "b*": 12, "C*": 12}, "sunlight_absorbed_by_an_opaque_piece_percent": 38, "daylight_through_a_10_nm_film_percent": 49, "width_of_hyperbolic_range_eV": 0.17, "absorption_of_a_small_sphere_in_water_um2_per_um3": {"400 to 700 nm": 26, "700 to 1350 nm": 5.2}, "mean_interband_ε2_from_800_to_2500_nm": 25}, "ground_state": {"method": "r²SCAN", "program": "dft", "energy_above_hull_meV_per_atom": 78, "magnetic_order": "none"}, "notes_on_the_results": {"notes": ["The free electrons' plasma energy is 5.30 eV (6.3 across c and 2.4 along c). The plasmon is given for light polarised across c, where the crystal conducts best. That polarisation's ε₁ first rises through zero at 6.70 eV, but with an ε₂ of 2.7 that is too damped to count as a plasmon. With such a loss a zero counts only if its width is under a fifth of its energy, and this one's width is 3.98 eV. The lowest zero that is sharp, or has little loss, is the plasmon at 10.31 eV.", "Up to 8 eV, the mean ε₂ of the transitions between bands has a local peak of 6.8 at 3.5 eV. For light polarised across c, the ε₂ of the transitions between bands is already over 1 at 0.3 eV, the lowest energy that is looked at, so no onset is given. A clear window, in which it stays under 1 just above the plasmon, is looked for only where the plasmon lies under 5 eV.", "At 633 nm, by axis, ε is −14 + 10i across c and 2.3 + 6.6i along c. Depending on the polarisation, it reflects 75% across c and 30% along c, a contrast of 45 points.", "The absorption of a small sphere of it in water has no strong, clear peak between 0.5 and 5 eV, but rises to 78 μm² per μm³ by 5 eV. The sphere's plasmon needs ε₁ near −3.5 and a small ε₂.", "From 1.12 eV to 1.29 eV the crystal is hyperbolic: ε₁ is negative for one polarisation and positive for another, and in both larger in size than ε₂. The loss matters least at 1.20 eV, where ε is −37 + 16i across c and 11 + 7.3i along c. Its lower end is set by the positive ε₁, and just beyond it ε is 6.5 + 6.9i along c. Its upper end is set by the positive ε₁, and just beyond it ε is 14 + 14i along c."]}, "run_times": {"this_property": ["r²SCAN single point with independent-particle optics (4 atoms, 675 k-points, 74 bands, k·p interpolation between the k-points): 51 s on 4 vCPUs (AMD EPYC)."]}}